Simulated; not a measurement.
{"formula": "Y6Cu2Ag", "space_group": "Immm", "property": "relaxed structure and formation energy", "method": {"name": "r²SCAN", "program": "dft", "known_error": "On alloys and other crystals with few anions or none in our tests, it missed measured formation enthalpies by 0.05 eV per atom and volumes by 1.5% on average. Its competing phases and elements may have used any of our builds. Put on one zero, their energies agreed within 0.13 meV per atom in nine of ten, but about one magnetic run in fifty ended in another state."}, "notes": ["A learned potential took the relaxation's first steps, and DFT finished it. No distortion of lower symmetry was looked for, except any that an order of spins or orbitals brings, so the crystal may be unstable against one.", "In our tests the cohesive energies of 22 transition metals missed by 0.4 eV per atom on average, and a compound carries its elements' errors in proportion.", "The states at the Fermi level are averaged over about 0.1 eV.", "A label such as Y1 counts that element's sites, in the structure's order.", "The formation energy is relative to hcp Y (ferromagnetic in r²SCAN, unlike the real metal; the moments lower that metal by about 40 meV per Y atom), fcc Cu and fcc Ag."], "values": {"formation_energy_eV_per_atom": -0.155, "cohesive_energy_eV_per_atom": 4.09, "band_gap_eV": 0.0, "states_at_fermi_level_per_eV_per_atom": 0.84, "unenhanced_sommerfeld_coefficient_mJ_per_K2_per_mol_of_atoms": 1.98, "density_g_per_cm3": 5.48, "volume_Å3_per_atom": 25.85, "magnetic_order": "ferrimagnetic", "kind_of_order_is_decided_in_this_method": false, "net_moment_μB_per_formula_unit": 0.09, "dimensions_of_bonding": 3, "is_polar": false, "nearest_neighbours_Å": {"Cu–Cu": 2.37, "Y–Cu": 2.79, "Y–Ag": 3.05}, "neighbours": {"Y1": "2 Cu at 2.90 and 3.32 Å, 2 Ag at 3.05 and 3.16 Å and 9 Y at 3.55 to 3.70 Å", "Y2": "3 Cu (1 at 2.79 and 2 at 2.93 Å), 1 Ag at 3.39 Å and 10 Y at 3.47 to 3.75 Å", "Y3": "3 Cu (2 at 3.00 and 1 at 3.15 Å), 2 Ag at 3.18 and 3.78 Å and 9 Y at 3.49 to 3.70 Å", "Cu1": "1 Cu at 2.87 Å, 8 Y (2 at 2.90, 4 at 2.93 and 2 at 3.15 Å) and 1 Ag at 3.44 Å", "Cu2": "1 Cu at 2.37 Å and 8 Y (2 at 2.79, 4 at 3.00 and 2 at 3.32 Å)", "Ag1": "12 Y (4 at 3.16, 4 at 3.39 and 4 at 3.78 Å) [icosahedron]", "Ag2": "8 Y (4 at 3.05 and 4 at 3.18 Å) and 2 Cu at 3.44 Å"}, "energy_above_hull_meV_per_atom": null}, "structure": {"cell": {"a": 9.579, "b": 9.747, "c": 9.967}, "sites": [["Y", "8l", 0, 0.3099, 0.2431], ["Y", "8m", 0.1955, 0, 0.1742], ["Y", "8n", 0.2777, 0.3208, 0], ["Cu", "4g", 0, 0.1472, 0], ["Cu", "4i", 0, 0, 0.3812], ["Ag", "2b", 0, 0.5, 0.5], ["Ag", "2d", 0.5, 0, 0.5]], "relaxed_in": "r²SCAN", "before_relaxation": {"source": "a calculated one from the Alexandria database", "space_group": "Immm", "cell": {"a": 9.609, "b": 9.686, "c": 10.05}, "sites": [["Y", "8l", 0, 0.3093, 0.2441], ["Y", "8m", 0.1978, 0, 0.1761], ["Y", "8n", 0.2767, 0.3194, 0], ["Cu", "4g", 0, 0.1474, 0], ["Cu", "4i", 0, 0, 0.3805], ["Ag", "2b", 0, 0.5, 0.5], ["Ag", "2d", 0.5, 0, 0.5]]}}, "notes_on_the_results": {"notes": ["Relaxing this order promised next to no gain, so its structure is the one that was relaxed without spin.", "The energy above the hull has no value, since the competing phases weren't searched for spins that no one atom holds, which could lower them too. Nor were the elements, so the formation energy may be too low. The crystal's state without spin lies at least 28 meV per atom above the hull, by our list of measured and predicted phases in the same method, and perhaps much more.", "The magnetic order is undecided, since the lowest states are too close to rank with confidence. The spin density's absolute value adds up to 0.79 μB per formula unit, and the moments within atomic spheres, without their signs, to 0.14. Before it's relaxed, this state lies 1.2 meV per atom below the one without spin, and 1.1 on a finer k-mesh. DFT often gives a metal weak moments that the real one lacks, so this one's may not be real.", "The lowest ferromagnetic state lies 0.9 meV per atom above this one, with the full k-points and before either is relaxed. The lowest antiferromagnetic state lies 0.2 meV per atom above this one, with the full k-points and before either is relaxed."]}, "run_times": {"relaxation_and_ground_state": ["The learned potential PET-MAD, first guess at the structure, which DFT may not use (18 atoms): 15 s on 4 vCPUs (AMD EPYC).", "r²SCAN single point, 2 runs (18 atoms): 24 s (72 k-points, light settings) and 72 s (3×3×3 k-mesh, spin-polarised) on 4 vCPUs (AMD EPYC).", "r²SCAN single point, 16 runs: from 13 s to 84 s (both of those: 18 atoms, 72 k-points, spin-polarised, light settings) on 16 vCPUs, summing to 10 min.", "r²SCAN relaxation (18 atoms, 96 k-points, spin-polarised, 6 steps): 70 s on 16 vCPUs (AMD EPYC).", "r²SCAN single point, 16 runs: from 26 s (18 atoms, 32 k-points, light settings) to 19 min (18 atoms, 500 k-points, spin-polarised) on 4 vCPUs (Intel Xeon), summing to 98 min.", "r²SCAN single point, 2 runs (spin-polarised, light settings): 9.2 min (18 atoms, 32 k-points) and 10 min (36 atoms, 16 k-points) on 4 vCPUs (Intel Xeon).", "r²SCAN single point (36 atoms, 96 k-points, spin-polarised): 30 min on 16 vCPUs (Intel Xeon).", "r²SCAN single point (36 atoms, 96 k-points, spin-polarised): 33 min on 32 vCPUs (Intel Xeon).", "r²SCAN single point with band energies (18 atoms, 192 k-points, bands at 107 k-points, spin-polarised): 1.7 min on 16 vCPUs (Intel Xeon).", "Together these used 37 vCPU-hours."]}}